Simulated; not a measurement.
{"property": "adsorption energy", "adsorbate": "WCl5", "adsorbate_name": "tungsten pentachloride", "adsorbate_formula": "Cl5W", "surface": "bare Ir(111)", "series": ["Adsorption of compounds of W on bare Ir(111), changing the ligands", "Adsorption of the compounds MCl5 on bare Ir(111), changing the central atom M", "Adsorption of WCl5 on the close-packed faces of bare metals, changing the metal"], "definition": "The energy of the slab with one adsorbate, less those of the relaxed clean slab and the free adsorbate, so that a negative one means binding. It has no zero-point, thermal or spin–orbit term.", "method": "Plane-wave PAW DFT, with a dipole correction and Gaussian smearing of 0.2 eV, extrapolated to none. r²SCAN+rVV10 relaxed the slabs at a cutoff of 570 eV with a shifted 2×2 mesh, and their energies are single points with a shifted 3×3 mesh. rev-vdW-DF2 and vdW-DF2 each relaxed the lowest structure and its references again, with no search of its own (so a looser form may be lower in it) and with the slab scaled to its own lattice, at 510 eV (570 for vdW-DF2). The free adsorbate is in a box, at Γ with 0.01 eV of smearing. The DFT code's cutoffs are the middle of a smooth edge, and its single points have its search for lower electronic states. Its runs with the adsorbate are spin-polarised, with a free moment.", "slab": "The slab was cut from the bulk crystal, with 4 atomic layers. The lowest 2 are held at the bulk's places. Its cell has 64 Ir, and one adsorbate on one side, which is 0.98 per nm².", "search": "The learned potential PET-MAD with D3 and another learned potential proposed poses from 208 starts and 48 further moves. DFT took a few steps in 10 trials, and went on to relax 3. The search was for the whole molecule, and didn't look for its reactions, whose products may lie much lower. Starts were put in contact, so a barrier may lie between the gas and a structure here.", "known_errors": "Against 16 measured energies of NH₃ and small organic molecules on Cu, Ag, Au and Pt, r²SCAN+rVV10 failed our check. It missed them by 0.22 eV on average (31% of their mean), always binding too strongly, and changes between like cases by 0.22 eV (42%). The other methods' errors in the energies were 11% in rev-vdW-DF2, 34% in vdW-DF2 and 55% in RPBE (4 cases). None of those adsorbates had Cl or W. Against the RPA on its own structures, on Cu, Ru, Mo and TiN, r²SCAN+rVV10 bound molecules more strongly by 0.42 eV on average (44%, in 38 cases), and atoms and radicals by 0.45 eV (12%, in 17). rev-vdW-DF2 did so by 21% and 13%. In 70 random cases, two searches that were at least as thorough as this one differed by over 0.05 eV in five (by up to 1.2 eV, or about 50%), and in a sixth only one of them found a minimum with the molecule whole. So a lower structure is missed in a few per cent or more. In 25 cases, 1.3 to 2 times the area moved the energy by 0.02 eV on average (1%), and 0.19 at most. On ten metallic faces two more held layers moved CO's and O's energies by 0.06 eV on average (2%), and by 0.13 at most. ", "adsorption_energy_eV": {"r²SCAN+rVV10": -3.76, "rev-vdW-DF2": -3.37, "vdW-DF2": -1.86}, "agreement": "The 3 functionals agree on the sign. They span 1.90 eV, or 51% of r²SCAN+rVV10's value.", "log10_of_the_desorption_rate_per_s": {"about": "Only an estimate, which takes the binding energy for the barrier. Its prefactor of 1e16 per second is assumed, and could be off by two or three powers of ten. Each 0.1 eV of error in the energy is about another, and r²SCAN+rVV10 mostly binds too strongly, so the true rate is probably higher, and may lie outside the range. A reaction may come first.", "150 °C": {"r²SCAN+rVV10": -29, "range_over_the_functionals": [-29, -6]}, "300 °C": {"r²SCAN+rVV10": -17, "range_over_the_functionals": [-17, 0]}}, "in_r²SCAN+rVV10": {"geometry": {"about": "A bond here is a distance within 0.4 Å of the sum of two covalent radii, or 0.3 Å with H.", "binding": "Its W is bonded to 3 Ir of the surface; 4 of its Cl are each bonded to 1 Ir of the surface.", "bonds_to_the_surface": {"adsorbate W (which had bonds to 5 Cl) to surface Ir": {"ang": [2.48, 2.77, 2.8], "bond_index_ICOBI": [0.84, 0.39, 0.37]}, "adsorbate Cl (which had bonds to 1 W) to surface Ir": {"ang": [2.4, 2.4, 2.4, 2.4], "bond_index_ICOBI": [0.36, 0.36, 0.32, 0.32]}}, "height_of_its_lowest_W_over_the_outermost_Ir_ang": 2.19, "its_most_changed_bonds_free_and_adsorbed_ang": {"W–Cl": [[2.225, 2.547], [2.309, 2.541], [2.234, 2.405], [2.31, 2.404]]}, "largest_move_in_the_slab_but_for_H_ang": {"Ir": 0.16}, "shortest_distance_to_its_periodic_images_ang": 6.51}, "parts_of_the_energy_eV": {"straining_the_slab": 0.42, "straining_the_adsorbate": 3.08, "joining_the_two_in_those_shapes": -7.26}, "rVV10's_term_within_the_whole_eV": -1.03, "bader_charges_e": {"net_on_the_adsorbate's_atoms": -0.38, "at_its_closest_bonds_before_and_after": {"adsorbate W (which had bonds to 5 Cl)": [2.25, 1.84], "adsorbate Cl (which had bonds to 1 W)": [-0.49, -0.44], "surface Ir": [-0.07, -0.2]}}, "dipole_of_the_free_adsorbate_debye": 0.58, "work_function_clean_and_covered_eV": [5.63, 5.77], "d_band_centre_of_the_clean_site_from_the_fermi_level_eV": {"Ir": -2.32}, "moments_muB": {"free_adsorbate": 1.0, "clean_slab": 0.0, "slab_with_the_adsorbate": 0.69, "of_which_on_the_adsorbate_by_hirshfeld": 0.71}, "vibrations": {"about": "Harmonic and unscaled. The slab is fixed but for atoms bonded to the adsorbate (unless 6.5 or more times as heavy as their partner), so some modes are partly the slab's. The zero-point change is with all of it fixed. The adsorbed list has only modes with over 12% of their kinetic energy on the adsorbate. Modes against the surface are rough, and those under 100 cm⁻¹ aren't listed.", "free_per_cm": [420, 410, 390, 362, 335, 188, 169, 166, 143, 108], "adsorbed_per_cm": [351, 299, 287, 271, 270, 232, 228, 210, 208, 189, 169, 165, 146, 141, 139, 134, 130, 125, 123, 107, 105, 100], "change_of_zero_point_energy_on_adsorption_eV": 0.03}, "other_relaxed_structures": [{"binding": "Its W is bonded to 3 Ir of the surface; 4 of its Cl are each bonded to 1 Ir of the surface.", "closest_bonds": ["adsorbate W (which had bonds to 5 Cl) to surface Ir, 2.49 Å", "adsorbate W (which had bonds to 5 Cl) to surface Ir, 2.78 Å"], "energy_from_the_same_zero_eV": -3.7}, {"binding": "Its W is bonded to 2 Ir of the surface; 4 of its Cl are each bonded to 1 Ir of the surface.", "closest_bonds": ["adsorbate W (which had bonds to 5 Cl) to surface Ir, 2.43 Å", "adsorbate W (which had bonds to 5 Cl) to surface Ir, 2.88 Å"], "energy_from_the_same_zero_eV": -3.62}], "structure": {"about": "In Å, from the slab's nearest atom, with z along the outward normal.", "cell_ang": [[10.844, 0.0, 0.0], [-5.422, 9.391, 0.0], [0.0, 0.0, 28.0]], "adsorbate": ["W 2.36 -1.78 2.14", "Cl 4.69 -2.29 2.43", "Cl 2.30 -4.32 2.32", "Cl 0.12 -0.57 2.33", "Cl 1.96 -2.01 4.42", "Cl 3.07 0.50 2.43"], "nearest_atoms_of_the_slab": ["Ir 0.00 0.00 0.00", "Ir 2.73 -4.72 0.00", "Ir 4.16 -2.36 0.08", "Ir 2.77 0.04 0.09", "Ir 1.35 -2.37 -0.05", "Ir 4.12 2.37 -0.09", "Ir 6.85 -2.35 -0.09", "Ir 0.01 -4.70 -0.08", "Ir -1.33 -2.37 -0.09", "Ir 5.51 0.02 -0.09", "Ir 1.40 2.38 -0.07", "Ir 5.49 -4.71 -0.07", "Ir -2.69 0.01 -0.08", "Ir 1.39 -7.06 -0.08"]}}, "as_the_other_functionals_relaxed_it": {"rev-vdW-DF2": {"lattice_longer_by_percent": 0.6, "bond_from_its_W_to_Ir_ang": 2.47}, "vdW-DF2": {"lattice_longer_by_percent": 4.0, "bond_from_its_W_to_Ir_ang": 2.51}}, "orbital_levels_from_the_vacuum_eV": {"about": "An empty level within 1.2 eV of the vacuum is left out.", "r²SCAN+rVV10": {"free_adsorbate": {"highest_filled": -5.87, "lowest_empty": -5.34}}}, "runs_below": "They are those on the slab with its adsorbate, and any that ran out of memory. The references' had like inputs, and are left out with their warnings. The first steps were stopped after six on purpose, which the DFT code can call a failure.", "run_times": ["relaxations with a learned potential, and not DFT (70 atoms): 16 s on one shared H100.", "search for poses with the learned potential PET-MAD-S 1.6.0 and D3 (70 atoms): 560 s on 16 vCPUs (AMD EPYC).", "r²SCAN+rVV10 first steps from several poses in the DFT code, 3 runs (70 atoms): 1,228 to 2,541 s each on 8 vCPUs (AMD EPYC, Intel Xeon).", "run in the DFT code that needed more memory: 1,089 s on 8 vCPUs (Intel Xeon).", "r²SCAN+rVV10 forces at displaced structures, for vibrations, in the DFT code (70 atoms): 13,941 s on 16 vCPUs (Intel Xeon).", "r²SCAN+rVV10 single point, 3 runs (70 atoms): 806 to 1,601 s each on 16 vCPUs (AMD EPYC, Intel Xeon).", "rev-vdW-DF2 relaxation (70 atoms): 315 s on 8 vCPUs (AMD EPYC).", "rev-vdW-DF2 single point (70 atoms): 397 s on 8 vCPUs (Intel Xeon).", "vdW-DF2 relaxation (70 atoms): 456 s on 8 vCPUs (AMD EPYC).", "vdW-DF2 single point (70 atoms): 173 s on 8 vCPUs (AMD EPYC)."]}